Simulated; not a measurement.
{"formula": "Co3AuN", "space_group": "Pm-3m", "property": "relaxed structure and formation energy", "method": {"name": "r²SCAN", "program": "dft", "known_error": "On magnetic metals in our tests, it missed measured formation enthalpies by 0.08 eV per atom and volumes by 2% on average. Its competing phases and elements may have used any of our builds. Put on one zero, their energies agreed within 0.13 meV per atom in nine of ten, but about one magnetic run in fifty ended in another state."}, "notes": ["A learned potential took the relaxation's first steps, and DFT finished it. No distortion of lower symmetry was looked for, except any that an order of spins or orbitals brings, so the crystal may be unstable against one.", "The values with spin–orbit coupling rest on a further run, with no atom moved and the spins started along c. All the others leave it out.", "The hull is built from a list of measured and predicted phases of these elements, in the same method. Most of those were relaxed by a learned potential and then loosely by DFT, which in a few left the potential's cell as it was.", "In our tests the cohesive energies of 22 transition metals missed by 0.4 eV per atom on average, and a compound carries its elements' errors in proportion.", "The states at the Fermi level are averaged over about 0.1 eV.", "Our list of phases has no other structure of this formula, so none was compared.", "r²SCAN can give a metal moments that are too large, or that the real one lacks, and can choose the wrong order.", "r²SCAN puts the magnetic metals Cr, Fe and Co too low in energy beside many of their compounds, so this crystal's energy above the hull may be too high."], "structure": {"cell": {"a": 3.825}, "sites": [["Co", "3c", 0, 0.5, 0.5], ["Au", "1a", 0, 0, 0], ["N", "1b", 0.5, 0.5, 0.5]], "relaxed_in": "r²SCAN", "before_relaxation": {"source": "a calculated one from the Alexandria database", "space_group": "Pm-3m", "cell": {"a": 3.841}, "sites": [["Co", "3c", 0, 0.5, 0.5], ["Au", "1a", 0, 0, 0], ["N", "1b", 0.5, 0.5, 0.5]]}}, "values": {"formation_energy_eV_per_atom": 0.02, "energy_above_hull_meV_per_atom": 23, "cohesive_energy_eV_per_atom": 4.46, "band_gap_eV": 0.0, "states_at_fermi_level_per_eV_per_atom": 0.36, "unenhanced_sommerfeld_coefficient_mJ_per_K2_per_mol_of_atoms": 0.85, "density_g_per_cm3": 11.51, "volume_Å3_per_atom": 11.19, "magnetic_order": "ferromagnetic", "kind_of_order_is_decided_in_this_method": true, "net_moment_μB_per_formula_unit": 5.07, "formation_energy_with_spin_orbit_eV_per_atom": 0.014, "band_gap_with_spin_orbit_eV": 0.0, "states_at_fermi_level_with_spin_orbit_per_eV_per_atom": 0.36, "dimensions_of_bonding": 3, "is_polar": false, "nearest_neighbours_Å": {"Co–N": 1.91, "Co–Au": 2.7}, "neighbours": {"Co": "2 N at 1.91 Å (180° apart), 8 Co at 2.70 Å and 4 Au at 2.70 Å", "Au": "12 Co at 2.70 Å [cuboctahedron]", "N": "6 Co at 1.91 Å [NCo₆ octahedron]"}, "shortest_distances_of_other_pairs_Å": {"Au–Au": 3.82}, "lowest_mixture_of_other_formulas": [{"formula": "Co", "share_of_atoms": 0.6}, {"formula": "N2", "space_group": "Pa-3", "share_of_atoms": 0.2, "formation_energy_eV_per_atom": -0.016, "structure_is_from": "the Materials Project"}, {"formula": "Au", "share_of_atoms": 0.2}], "energy_above_that_mixture_meV_per_atom": 23}, "notes_on_the_results": {"notes": ["The formation energy is relative to ferromagnetic fcc Co (lower in r²SCAN than its usual form), fcc Au and N₂ molecules."]}, "run_times": {"relaxation_and_ground_state": ["The learned potential PET-OMat, first guess at the structure, which DFT may not use (5 atoms): 9 s on 4 vCPUs (AMD EPYC).", "r²SCAN single point, 12 runs: from 5 s (5 atoms, 9×9×9 k-mesh, light settings) to 40 s (10 atoms, 810 k-points, spin-polarised) on 4 vCPUs, summing to 3.1 min.", "r²SCAN single point (20 atoms, 256 k-points, spin-polarised, light settings): 13 s on 16 vCPUs (AMD EPYC).", "r²SCAN relaxation (5 atoms, 686 k-points, spin-polarised, 5 steps): 11 s on 4 vCPUs (Intel Xeon).", "r²SCAN relaxation, 2 runs (10 atoms, spin-polarised, 6 steps): 10 s (7×7×7 k-mesh) and 11 s (384 k-points) on 16 vCPUs (AMD EPYC).", "r²SCAN single point with band energies (5 atoms, 1,458 k-points, bands at 140 k-points, spin-polarised): 20 s on 4 vCPUs (Intel Xeon).", "r²SCAN single point with density of states (5 atoms, 500 k-points, 4,000-point k-mesh for the density of states, spin-polarised): 11 s on 4 vCPUs (Intel Xeon).", "r²SCAN+SOC single point with density of states (5 atoms, 500 k-points, 4,000-point k-mesh for the density of states): 18 s on 16 vCPUs (AMD EPYC).", "Together these used 30 vCPU-minutes."]}}